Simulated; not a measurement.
{"formula": "HfZrPd4Zn2", "space_group": "P4/mmm", "property": "optical response and colour of a metal", "method": {"name": "r²SCAN", "program": "dft", "known_error": "In our tests on 21 metals, its reflectance near 633 nm missed the measured one by 4 percentage points in the median, but by 19 to 28 in copper, TiN and AuAl₂, and in an earlier test by 38 in VN."}, "notes": ["The spectrum is that of independent particles, without local fields or spin–orbit coupling. The free electrons' damping isn't calculated, but taken as 0.1 eV. The transitions between bands are smeared by 0.1 eV, and their lifetimes, which would smooth peaks and dips, are left out.", "A reflectance is a flat surface's at normal incidence, and the colour is that of its mirror reflection in daylight. They and ε are means over polarisations. The film is free-standing and has that mean ε, and the sunlight is AM1.5G. The sphere is far smaller than the wavelength, and a value for a range is a mean over photon energy. The dip is the lowest clear local minimum from 390 to 750 nm, and its place is only rough.", "The lowest plasmon is taken as the first energy at which ε₁ rises through zero with an ε₂ under 2, or under 5 if that zero is sharp. The strongest peak of energy loss can lie far higher. Over 8 eV ε₁ often grazes zero, so the plasmon can be many eV wide, and another zero could have counted. Its energy hasn't been tested against measurement."], "caution": "The crystal's structure or ground state is in some doubt; see the notes after the results.", "structure": {"cell": {"a": 4.486, "c": 6.42}, "sites": [["Hf", "1a", 0, 0, 0], ["Zr", "1d", 0.5, 0.5, 0.5], ["Pd", "4i", 0, 0.5, 0.2469], ["Zn", "1b", 0, 0, 0.5], ["Zn", "1c", 0.5, 0.5, 0]], "relaxed_in": "r²SCAN", "starting_structure": "a calculated one from the Open Quantum Materials Database"}, "values": {"unscreened_plasma_energy_of_free_electrons_eV": 5.32, "polarisation_of_plasmon_and_onset": "none, as they are those of the mean ε", "lowest_plasmon_eV": 12.86, "interband_onset_eV": null, "reflectance_percent": {"450 nm": 36, "550 nm": 34, "633 nm": 36, "650 nm": 39}, "permittivity_at_633_nm": {"ε1": -0.32, "ε2": 6.5}, "dip_in_reflectance": {"wavelength_nm": 580, "reflectance_percent": 33}, "interband_ε2": {"0.5 eV": 87, "0.75 eV": 63, "1 eV": 27, "1.25 eV": 9.9, "1.5 eV": 5.7, "2 eV": 6.4, "3 eV": 11, "5 eV": 11}, "plasmonic_quality_−ε1/ε2_at_633_nm": 0.05, "colour_CIELAB": {"L*": 65, "a*": 3, "b*": -3, "C*": 4}, "sunlight_absorbed_by_an_opaque_piece_percent": 39, "daylight_through_a_10_nm_film_percent": 47, "width_of_hyperbolic_range_eV": 0.0, "absorption_of_a_small_sphere_in_water_um2_per_um3": {"400 to 700 nm": 20, "700 to 1350 nm": 7.5}, "mean_interband_ε2_from_800_to_2500_nm": 34}, "ground_state": {"method": "r²SCAN", "program": "dft", "energy_above_hull_meV_per_atom": 29, "magnetic_order": "none"}, "notes_on_the_results": {"notes": ["The mean ε₁ first rises through zero at 1.98 eV, but with an ε₂ of 6.7 that is too damped to count as a plasmon. The lowest zero that is sharp, or has little loss, is the plasmon at 12.86 eV.", "Up to 8 eV, the mean ε₂ of the transitions between bands has local peaks of 15 at 3.8 eV and 12 at 5.1 eV. It is already over 1 at 0.3 eV, the lowest energy that is looked at, so no onset is given. A clear window, in which it stays under 1 just above the plasmon, is looked for only where the plasmon lies under 5 eV.", "Between 0.5 and 5 eV, a small sphere of it in water absorbs with its most prominent peak at 1.81 eV, where its cross-section for each volume is 34 μm² per μm³ and ε is −4.1 + 5.4i for the polarisation that absorbs most. The sphere's plasmon needs ε₁ near −3.5 and a small ε₂.", "From 1.96 eV to 2.01 eV, ε₁ is negative for one polarisation and positive for another. But to count as hyperbolic it has to be larger in size than ε₂ in both, and no such range is 0.05 eV wide. Within that stretch it comes nearest at 1.99 eV, where ε is 0.43 + 7.0i across c and −0.41 + 6.3i along c.", "The remaining notes are on the crystal's structure and ground state.", "Started from a learned potential's guess instead, DFT relaxes the crystal into another form, with space group P4/mmm and 15.90 Å³ per atom, which is 21 meV per atom lower, and which the energy above the hull doesn't count."]}, "run_times": {"this_property": ["r²SCAN single point with independent-particle optics (8 atoms, 490 k-points, 245-point k-mesh for the optics, 139 bands, k·p interpolation between the k-points): 83 s on 4 vCPUs (AMD EPYC)."]}}